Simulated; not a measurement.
{"material": "ZrCu₅ on GaN(10-10)", "family": "contacts to nitride semiconductors", "design": {"semiconductor": "GaN", "face": "(10-10)", "contact": "ZrCu5"}, "name": "ZrCu₅ on GaN(10-10)", "semiconductor": "GaN", "semiconductor_face": "(10-10)", "contact": "ZrCu5", "contact_structure": "relaxed from COD 1524372", "contact_space_group": "F-43m", "spin": "none, so any magnetic order is left out", "terminating_element": null, "segregated_element": null, "method": "Periodic cells of alternating semiconductor and contact, each with two interfaces and its own orientation of the contact, which takes the strain. The learned potential PET-MAD chose each cell's endings and arrangement. Our DFT code then relaxed all but the semiconductor's middle in r²SCAN (PAW, 480 eV). A barrier joins r²SCAN's Fermi level to the bulk's HSE06 band edges through the electrostatic potential in that middle, with spin–orbit coupling in the valence edge. It and the interface energy are means of the cell's two interfaces. The interface energy is against the bulk semiconductor and the strained contact, whose strain energy is the learned potential's, at the chemical potentials given, which are in the middle of any range that is left free, and against the pure element for any added atoms. That with no reservoir has each cell at the potentials that favour it least, of those that the two crystals allow. A relaxation has settled once its forces are under 0.12 eV/Å and the next step promises under 0.03 eV, or once they are under 0.35 eV/Å and two steps have gained under 0.03 eV.", "check_against_measurements": {"summary": "This method failed its comparison with measurements on such contacts. Against published electron barriers of 13 contacts on GaN and AlN, it was 1.16 eV off (root mean square), though studies of n-type and p-type layers differ by more than that among themselves. Within one study, the difference between two contacts was 1.00 eV off, which is worse than the 0.42 eV of predicting none. AlGaN₂, BN, most compounds and interface energies are unchecked. That comparison came before the search was made to favour stoichiometric faces, and a rerun of most of its cases was still worse than predicting none. The calculated gaps of GaN and AlN are 3.15 and 5.61 eV, against a measured 3.43 (Liu et al., MRS Proceedings) and 6.02 (Physical Review B 82, 075208, 2010). So these values are this method's, and aren't known to be a real contact's.", "properties": {}}, "notes": ["every interface is clean and at 0 K; the search lets the outer 3 to 4 Å of each crystal mix, which for a reactive metal can take up most or all of the contact, as that may be only 11 Å thick", "the search is short and can miss the lowest arrangement, and the barriers have no image lowering or band bending", "the k-mesh is shifted to leave out the zone's centre, so states at a band's very edge aren't sampled; a negative barrier means that the Fermi level lies in the band, and its size is rough", "VASP supplied the band edges' small steps from the k-mesh to the true extrema, and the spin–orbit shift", "in choosing the cells, any more or less N than a stoichiometric face has was priced at whichever end of the semiconductor's range of chemical potentials favours it least"], "caution": "Some of these results are doubtful; see the notes after them.", "electron_barrier_eV": 0.58, "hole_barrier_eV": 2.57, "hse06_band_gap_eV": 3.15, "interface_energy_J_per_m2": 0.51, "interface_energy_with_no_reservoir_J_per_m2": 0.78, "values_are": "means over the cells", "cells_without_a_result": 0, "barrier_standard_error_eV": 0.27, "barrier_standard_error_is": "from the 0.27 eV by which such a contact's cells usually scatter", "chemical_potentials_against_the_elements_eV": {"Ga": -0.65, "N": -0.65, "Zr": -0.41, "Cu": -0.08}, "cells": [{"contact_face": "(100)", "contact_strains_percent": [1.5, -6.6], "area_angstrom2": 66.2, "formula": "Cu58Ga64N64Zr17", "electron_barrier_eV": 0.58, "hole_barrier_eV": 2.57, "interface_energy_J_per_m2": 0.51, "rough_electron_barriers_at_the_semiconductors_upper_and_lower_faces_from_the_field_in_its_middle_eV": [0.47, 0.7], "k_mesh": [4, 4, 1], "largest_force_eV_per_angstrom": 0.072, "relaxation_settled": true, "thickest_mixed_layer_angstrom": 1.9, "contact_atoms": 75, "contact_atoms_over_3.6_angstrom_from_the_semiconductors": 50, "structure_from_the_learned_potential": {"lattice_angstrom": [[-6.377, 0.0, 0.0], [-3.188, -10.388, 0.0], [1.502, 2.226, 38.002]], "species": ["Cu", "Cu", "Cu", "Cu", "Cu", "Cu", "Cu", "Cu", "Cu", "Cu", "Cu", "Cu", "Cu", "Cu", "Zr", "Zr", "Zr", "Zr", "Ga", "Ga", "N", "Ga", "Ga", "N", "N", "N", "N", "Ga", "N", "N", "N", "Ga", "Ga", "Ga", "N", "Ga", "N", "N", "Ga", "Ga", "N", "Ga", "N", "Ga", "N", "N", "Ga", "N", "Ga", "Ga", "N", "N", "N", "N", "Ga", "Ga", "Ga", "Ga", "Ga", "N", "Ga", "N", "Ga", "N", "Ga", "N", "Ga", "N", "Ga", "N", "Ga", "N", "Ga", "N", "Ga", "N", "Ga", "N", "Ga", "N", "Ga", "N", "Ga", "N", "Ga", "N", "Ga", "N", "Ga", "N", "Ga", "N", "Ga", "N", "Ga", "N", "Ga", "N", "Ga", "N", "Ga", "N", "Ga", "N", "Ga", "N", "Ga", "N", "Ga", "N", "Ga", "N", "Ga", "N", "Ga", "N", "Ga", "N", "Ga", "N", "Ga", "N", "N", "Ga", "N", "Ga", "Ga", "Ga", "N", "N", "Ga", "Ga", "N", "N", "N", "N", "Ga", "Ga", "N", "Zr", "N", "Ga", "N", "Ga", "N", "Ga", "Zr", "Zr", "Zr", "Ga", "Cu", "Cu", "Cu", "Cu", "Cu", "Cu", "Cu", "Cu", "Cu", "Cu", "Cu", "Cu", "Cu", "Cu", "Zr", "Zr", "Zr", "Cu", "Cu", "Cu", "Cu", "Cu", "Cu", "Cu", "Cu", "Cu", "Cu", "Cu", "Cu", "Cu", "Cu", "Cu", "Zr", "Zr", "Zr", "Cu", "Cu", "Cu", "Cu", "Cu", "Cu", "Cu", "Cu", "Cu", "Cu", "Cu", "Cu", "Cu", "Cu", "Cu", "Zr", "Zr", "Zr"], "cartesian_positions_angstrom": [[-3.641, -6.284, -16.0], [-8.56, -8.153, -15.988], [-6.905, -2.938, -15.891], [-1.994, -0.98, -15.747], [-6.931, -9.817, -15.755], [-5.274, -4.593, -15.667], [-7.688, -5.571, -15.402], [-4.583, -8.886, -15.377], [-4.494, -1.985, -15.247], [-2.36, -2.734, -14.265], [-5.156, -6.65, -14.269], [-7.023, -7.902, -14.192], [-2.949, -7.365, -13.84], [-6.457, -1.989, -13.764], [-3.074, -9.891, -13.193], [-3.292, -4.87, -13.165], [-3.089, -0.114, -13.154], [-6.48, -4.65, -13.11], [-4.915, -7.697, -12.096], [-4.732, -2.388, -12.054], [-4.736, -9.733, -11.962], [-1.719, -2.514, -11.929], [-7.82, -7.757, -11.954], [-7.848, -9.82, -11.911], [-4.833, -4.415, -11.896], [-1.708, -4.575, -11.843], [-4.786, -7.148, -10.193], [-1.575, 0.001, -10.096], [-7.956, -7.176, -10.118], [-4.79, -1.962, -10.118], [-1.602, -1.954, -10.092], [-4.797, -5.189, -10.087], [-4.761, -0.022, -10.06], [-1.616, -5.225, -10.034], [-3.178, -9.753, -9.2], [-3.2, -7.805, -9.224], [-6.351, -9.753, -9.186], [-6.389, -4.57, -9.179], [-6.374, -2.615, -9.193], [-6.351, -7.804, -9.19], [-3.211, -4.57, -9.169], [-3.206, -2.613, -9.179], [-3.192, -7.163, -7.386], [-6.374, -0.009, -7.34], [-6.378, -1.965, -7.365], [-6.37, -7.158, -7.368], [-3.179, -0.009, -7.332], [-3.192, -1.965, -7.358], [-6.378, -5.202, -7.325], [-3.199, -5.207, -7.322], [-7.967, -9.753, -6.444], [-4.776, -9.753, -6.436], [-1.6, -4.561, -6.435], [-4.788, -4.557, -6.428], [-7.972, -7.798, -6.443], [-1.595, -2.604, -6.432], [-4.786, -2.601, -6.427], [-4.778, -7.799, -6.433], [-1.594, -5.196, -4.586], [-7.972, -7.152, -4.611], [-4.783, -5.195, -4.583], [-4.782, -7.15, -4.606], [-7.971, -10.386, -4.59], [-4.784, -1.953, -4.601], [-4.781, -10.389, -4.587], [-1.594, -1.956, -4.604], [-3.188, -7.789, -3.682], [-3.188, -9.746, -3.682], [-6.377, -7.789, -3.682], [-6.377, -9.746, -3.682], [-6.377, -2.595, -3.682], [-6.377, -4.552, -3.682], [-3.188, -2.595, -3.682], [-3.188, -4.552, -3.682], [-6.377, -5.192, -1.841], [-6.377, -7.148, -1.841], [-3.188, -5.192, -1.841], [-3.188, -7.148, -1.841], [-6.377, -10.386, -1.841], [-3.188, -1.955, -1.841], [-3.188, -10.386, -1.841], [-6.377, -1.955, -1.841], [-7.971, -7.789, -0.92], [-7.971, -9.746, -0.92], [-4.783, -7.789, -0.92], [-4.783, -9.746, -0.92], [-4.783, -2.595, -0.92], [-4.783, -4.552, -0.92], [-1.594, -2.595, -0.92], [-1.594, -4.552, -0.92], [-4.783, -5.192, 0.92], [-4.783, -7.148, 0.92], [-1.594, -5.192, 0.92], [-7.971, -7.148, 0.92], [-4.783, -10.386, 0.92], [-1.594, -1.955, 0.92], [-7.971, -10.386, 0.92], [-4.783, -1.955, 0.92], [-6.377, -7.789, 1.841], [-6.377, -9.746, 1.841], [-3.188, -7.789, 1.841], [-3.188, -9.746, 1.841], [-3.188, -2.595, 1.841], [-3.188, -4.552, 1.841], [-6.377, -2.595, 1.841], [-6.377, -4.552, 1.841], [-3.188, -5.192, 3.682], [-3.188, -7.148, 3.682], [-6.377, -5.192, 3.682], [-6.377, -7.148, 3.682], [-3.188, -10.386, 3.682], [-6.377, -1.955, 3.682], [-6.377, -10.386, 3.682], [-3.188, -1.955, 3.682], [-4.787, -7.775, 4.611], [-4.776, -9.736, 4.614], [-7.972, -7.782, 4.598], [-7.971, -9.73, 4.606], [-1.592, -2.618, 4.549], [-1.609, -4.571, 4.626], [-4.774, -2.623, 4.503], [-4.788, -4.57, 4.656], [-4.702, -1.889, 6.294], [-7.991, -5.244, 6.451], [-1.563, -1.948, 6.386], [-1.55, 0.014, 6.436], [-7.95, -10.326, 6.44], [-4.868, -5.198, 6.522], [-4.819, -7.155, 6.504], [-7.987, -7.186, 6.496], [-6.237, -2.495, 7.114], [-3.215, -2.598, 7.185], [-6.482, -4.434, 7.391], [-6.34, -9.794, 7.364], [-3.158, -9.794, 7.442], [-3.2, -4.579, 7.468], [-3.215, -7.835, 7.413], [-6.399, -7.83, 7.433], [-2.988, -2.114, 9.018], [-1.275, -3.472, 9.059], [-6.179, -2.015, 9.11], [-2.949, -0.116, 9.164], [-3.352, -7.229, 9.275], [-3.614, -5.261, 9.356], [-6.472, -7.551, 9.343], [-6.362, -0.03, 9.435], [-4.5, -2.403, 10.402], [-4.899, -8.088, 10.484], [-8.049, -7.291, 10.557], [-6.057, -4.908, 10.938], [-7.619, -9.983, 11.056], [-1.986, -4.629, 11.186], [-2.043, -0.407, 11.374], [-0.801, -2.428, 11.652], [-4.046, -5.489, 11.805], [-3.091, -10.192, 12.568], [-6.136, -6.712, 12.718], [-3.014, -3.221, 12.805], [-3.764, -7.63, 13.048], [-3.808, -0.712, 13.104], [-5.347, -2.451, 13.218], [-5.485, -9.216, 13.135], [-2.16, -5.924, 13.274], [-6.933, -4.186, 13.287], [-4.549, -4.995, 14.332], [-1.414, -1.483, 14.153], [-7.788, -8.476, 14.108], [-3.808, -2.379, 15.071], [-3.837, -9.332, 14.972], [-7.018, -5.907, 15.076], [-5.329, -0.642, 14.994], [-5.312, -7.578, 15.023], [-2.105, -4.098, 15.09], [-6.162, -3.204, 15.968], [-6.176, -10.158, 15.914], [-2.972, -6.77, 15.965], [-2.153, -2.373, 16.813], [-8.533, -9.322, 16.759], [-5.35, -5.871, 16.798], [-0.618, -0.638, 16.76], [-6.974, -7.613, 16.794], [-3.787, -4.104, 16.812], [-7.759, -4.994, 17.663], [-4.566, -1.489, 17.686], [-4.576, -8.478, 17.683], [-6.959, -2.36, 18.562], [-6.991, -9.326, 18.598], [-3.817, -5.882, 18.533], [-2.137, -0.637, 18.593], [-8.55, -7.61, 18.559], [-5.334, -4.1, 18.534], [-2.966, -3.237, 19.376], [-9.351, -10.18, 19.467], [-6.189, -6.75, 19.404], [-5.289, -2.418, 20.326], [-5.309, -9.329, 20.389], [-2.17, -5.851, 20.228], [-3.795, -0.658, 20.357], [-3.846, -7.557, 20.318], [-6.997, -4.113, 20.229], [-4.601, -4.983, 21.098], [-1.391, -1.516, 21.212], [-7.77, -8.466, 21.214]]}, "structure_relaxed_in_r2scan": {"lattice_angstrom": [[-6.377, 0.0, 0.0], [-3.188, -10.388, 0.0], [1.507, 2.258, 37.95]], "species": ["Cu", "Cu", "Cu", "Cu", "Cu", "Cu", "Cu", "Cu", "Cu", "Cu", "Cu", "Cu", "Cu", "Cu", "Zr", "Zr", "Zr", "Zr", "Ga", "Ga", "N", "Ga", "Ga", "N", "N", "N", "N", "Ga", "N", "N", "N", "Ga", "Ga", "Ga", "N", "Ga", "N", "N", "Ga", "Ga", "N", "Ga", "N", "Ga", "N", "N", "Ga", "N", "Ga", "Ga", "N", "N", "N", "N", "Ga", "Ga", "Ga", "Ga", "Ga", "N", "Ga", "N", "Ga", "N", "Ga", "N", "Ga", "N", "Ga", "N", "Ga", "N", "Ga", "N", "Ga", "N", "Ga", "N", "Ga", "N", "Ga", "N", "Ga", "N", "Ga", "N", "Ga", "N", "Ga", "N", "Ga", "N", "Ga", "N", "Ga", "N", "Ga", "N", "Ga", "N", "Ga", "N", "Ga", "N", "Ga", "N", "Ga", "N", "Ga", "N", "Ga", "N", "Ga", "N", "Ga", "N", "Ga", "N", "Ga", "N", "Ga", "N", "N", "Ga", "N", "Ga", "Ga", "Ga", "N", "N", "Ga", "Ga", "N", "N", "N", "N", "Ga", "Ga", "N", "Zr", "N", "Ga", "N", "Ga", "N", "Ga", "Zr", "Zr", "Zr", "Ga", "Cu", "Cu", "Cu", "Cu", "Cu", "Cu", "Cu", "Cu", "Cu", "Cu", "Cu", "Cu", "Cu", "Cu", "Zr", "Zr", "Zr", "Cu", "Cu", "Cu", "Cu", "Cu", "Cu", "Cu", "Cu", "Cu", "Cu", "Cu", "Cu", "Cu", "Cu", "Cu", "Zr", "Zr", "Zr", "Cu", "Cu", "Cu", "Cu", "Cu", "Cu", "Cu", "Cu", "Cu", "Cu", "Cu", "Cu", "Cu", "Cu", "Cu", "Zr", "Zr", "Zr"], "cartesian_positions_angstrom": [[-3.625, -6.299, -15.983], [-8.582, -8.208, -15.894], [-6.886, -2.934, -15.874], [-1.966, -0.972, -15.68], [-6.951, -9.854, -15.718], [-5.266, -4.618, -15.693], [-7.693, -5.655, -15.338], [-4.616, -8.899, -15.319], [-4.496, -2.045, -15.173], [-2.354, -2.763, -14.272], [-5.162, -6.598, -14.264], [-6.984, -7.926, -14.158], [-2.953, -7.305, -13.777], [-6.514, -1.908, -13.764], [-3.037, -9.832, -13.179], [-3.305, -4.832, -13.147], [-3.059, -0.084, -13.152], [-6.485, -4.555, -13.16], [-4.944, -7.696, -12.128], [-4.756, -2.333, -12.089], [-4.695, -9.726, -11.933], [-1.727, -2.473, -11.951], [-7.78, -7.765, -11.954], [-7.841, -9.834, -11.867], [-4.864, -4.384, -11.886], [-1.693, -4.556, -11.845], [-4.791, -7.13, -10.19], [-1.572, 0.014, -10.103], [-7.953, -7.16, -10.112], [-4.792, -1.949, -10.112], [-1.605, -1.941, -10.091], [-4.803, -5.173, -10.109], [-4.76, -0.015, -10.046], [-1.611, -5.213, -10.058], [-3.178, -9.737, -9.179], [-3.203, -7.788, -9.249], [-6.345, -9.736, -9.168], [-6.391, -4.556, -9.171], [-6.377, -2.604, -9.214], [-6.35, -7.786, -9.203], [-3.21, -4.556, -9.171], [-3.208, -2.601, -9.2], [-3.193, -7.153, -7.382], [-6.374, 0.0, -7.348], [-6.379, -1.956, -7.36], [-6.37, -7.148, -7.358], [-3.176, -0.0, -7.342], [-3.192, -1.956, -7.353], [-6.379, -5.194, -7.34], [-3.2, -5.198, -7.343], [-7.966, -9.746, -6.435], [-4.775, -9.746, -6.425], [-1.601, -4.555, -6.432], [-4.788, -4.55, -6.425], [-7.973, -7.791, -6.454], [-1.596, -2.598, -6.442], [-4.787, -2.594, -6.438], [-4.777, -7.791, -6.442], [-1.595, -5.195, -4.598], [-7.972, -7.151, -4.606], [-4.783, -5.194, -4.594], [-4.781, -7.149, -4.599], [-7.971, -10.386, -4.599], [-4.783, -1.954, -4.596], [-4.781, -10.389, -4.595], [-1.594, -1.956, -4.598], [-3.188, -7.789, -3.682], [-3.188, -9.746, -3.682], [-6.377, -7.789, -3.682], [-6.377, -9.746, -3.682], [-6.377, -2.595, -3.682], [-6.377, -4.552, -3.682], [-3.188, -2.595, -3.682], [-3.188, -4.552, -3.682], [-6.377, -5.192, -1.841], [-6.377, -7.148, -1.841], [-3.188, -5.192, -1.841], [-3.188, -7.148, -1.841], [-6.377, -10.386, -1.841], [-3.188, -1.955, -1.841], [-3.188, -10.386, -1.841], [-6.377, -1.955, -1.841], [-7.971, -7.789, -0.92], [-7.971, -9.746, -0.92], [-4.783, -7.789, -0.92], [-4.783, -9.746, -0.92], [-4.783, -2.595, -0.92], [-4.783, -4.552, -0.92], [-1.594, -2.595, -0.92], [-1.594, -4.552, -0.92], [-4.783, -5.192, 0.92], [-4.783, -7.148, 0.92], [-1.594, -5.192, 0.92], [-7.971, -7.148, 0.92], [-4.783, -10.386, 0.92], [-1.594, -1.955, 0.92], [-7.971, -10.386, 0.92], [-4.783, -1.955, 0.92], [-6.377, -7.789, 1.841], [-6.377, -9.746, 1.841], [-3.188, -7.789, 1.841], [-3.188, -9.746, 1.841], [-3.188, -2.595, 1.841], [-3.188, -4.552, 1.841], [-6.377, -2.595, 1.841], [-6.377, -4.552, 1.841], [-3.188, -5.192, 3.682], [-3.188, -7.148, 3.682], [-6.377, -5.192, 3.682], [-6.377, -7.148, 3.682], [-3.188, -10.386, 3.682], [-6.377, -1.955, 3.682], [-6.377, -10.386, 3.682], [-3.188, -1.955, 3.682], [-4.789, -7.775, 4.628], [-4.776, -9.736, 4.603], [-7.974, -7.782, 4.616], [-7.971, -9.731, 4.595], [-1.59, -2.616, 4.565], [-1.609, -4.568, 4.605], [-4.776, -2.625, 4.519], [-4.788, -4.569, 4.636], [-4.703, -1.89, 6.29], [-8.001, -5.233, 6.463], [-1.559, -1.94, 6.372], [-1.557, 0.015, 6.451], [-7.961, -10.329, 6.452], [-4.879, -5.194, 6.533], [-4.834, -7.152, 6.494], [-7.999, -7.18, 6.487], [-6.238, -2.494, 7.13], [-3.208, -2.603, 7.189], [-6.487, -4.428, 7.362], [-6.35, -9.795, 7.358], [-3.167, -9.784, 7.44], [-3.216, -4.57, 7.437], [-3.229, -7.829, 7.428], [-6.414, -7.833, 7.449], [-2.972, -2.113, 9.006], [-1.27, -3.451, 9.103], [-6.131, -2.025, 9.078], [-3.002, -0.117, 9.17], [-3.386, -7.216, 9.259], [-3.636, -5.244, 9.363], [-6.514, -7.563, 9.336], [-6.318, -0.036, 9.48], [-4.492, -2.406, 10.415], [-4.93, -8.09, 10.516], [-8.083, -7.241, 10.555], [-6.075, -4.896, 10.955], [-7.569, -9.943, 11.06], [-2.039, -4.598, 11.179], [-1.966, -0.389, 11.287], [-0.83, -2.452, 11.678], [-4.068, -5.576, 11.806], [-3.074, -10.224, 12.542], [-6.139, -6.744, 12.717], [-3.033, -3.254, 12.812], [-3.743, -7.669, 13.045], [-3.765, -0.778, 13.01], [-5.364, -2.458, 13.228], [-5.466, -9.27, 13.108], [-2.166, -5.942, 13.255], [-6.921, -4.226, 13.275], [-4.541, -4.994, 14.358], [-1.414, -1.473, 14.179], [-7.76, -8.478, 14.09], [-3.797, -2.383, 15.06], [-3.824, -9.346, 14.957], [-7.019, -5.936, 15.069], [-5.271, -0.621, 14.952], [-5.299, -7.608, 15.0], [-2.073, -4.106, 15.082], [-6.137, -3.221, 15.93], [-6.151, -10.177, 15.915], [-2.955, -6.78, 15.926], [-2.132, -2.372, 16.799], [-8.508, -9.326, 16.74], [-5.326, -5.886, 16.79], [-0.573, -0.653, 16.738], [-6.948, -7.621, 16.796], [-3.757, -4.106, 16.805], [-7.742, -5.013, 17.662], [-4.536, -1.498, 17.68], [-4.555, -8.488, 17.67], [-6.953, -2.38, 18.543], [-6.961, -9.326, 18.6], [-3.795, -5.889, 18.525], [-2.095, -0.632, 18.581], [-8.536, -7.627, 18.549], [-5.312, -4.097, 18.514], [-2.952, -3.243, 19.395], [-9.32, -10.2, 19.448], [-6.174, -6.753, 19.402], [-5.285, -2.416, 20.313], [-5.27, -9.357, 20.42], [-2.143, -5.87, 20.233], [-3.777, -0.668, 20.324], [-3.857, -7.551, 20.316], [-6.974, -4.134, 20.211], [-4.58, -4.971, 21.065], [-1.362, -1.535, 21.189], [-7.761, -8.478, 21.175]]}}], "notes_on_the_results": {"notes": ["in its cell the two crystals have mixed, so the interface isn't abrupt: the barrier there is that of the mixed layer found, and not of the contact's own crystal and face, and the interface energy includes the heat of that reaction, as far as this thin cell and short search let it go", "the search could add or remove atoms at the chemical potentials given, as if from a reservoir, and the interface energy includes what that gained; had the two crystals been their only source, with pure elements left over, the same cells would give 0.78 J/m², or less if those elements reacted in turn"]}, "run_times": ["structure search with the learned potential PET-MAD (203 atoms): 1,211 s on 16 vCPUs (AMD EPYC).", "r²SCAN relaxation in our DFT code (203 atoms): 413 s on 16 vCPUs (AMD EPYC).", "r²SCAN single point in our DFT code (203 atoms): 699 s on 60 vCPUs (AMD EPYC)."]}